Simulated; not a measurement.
{"formula": "K3HBrCl", "space_group": "P2_1/m", "property": "band gap", "method": {"name": "HSE06, without phonons or spin–orbit coupling, but for the values that name the coupling", "program": "dft"}, "notes": ["HSE06's band edges were sought on its k-mesh, at points where the ground state's bands lie at or near their edges, and where its own levels pointed to a narrower gap. So a place that symmetry doesn't fix is usually taken from those bands, and is only rough.", "Coordinates of k are in the reciprocal axes of the conventional cell."], "structure": {"cell": {"a": 7.483, "b": 4.34, "c": 11.081, "beta": 101.8}, "sites": [["K", "2e", 0.0417, 0.25, 0.1723], ["K", "2e", 0.2199, 0.25, 0.5183], ["K", "2e", 0.5632, 0.25, 0.1752], ["H", "2e", 0.8693, 0.25, 0.3612], ["Br", "2e", 0.6517, 0.25, 0.6824], ["Cl", "2e", 0.2369, 0.25, 0.9503]], "relaxed_in": "r²SCAN+rVV10", "starting_structure": "a calculated one from the Alexandria database"}, "values": {"band_gap_eV": 4.75, "gap_type": "indirect", "valence_top_at": "near k = (0, 0.38, 0)", "conduction_bottom_at": "near k = (0.2, 0, −0.2)", "least_direct_gap_eV": 4.88, "least_direct_gap_at": "near k = (0.2, 0, −0.2)", "band_gap_with_spin_orbit_eV": 4.75}, "ground_state": {"method": "r²SCAN+rVV10", "program": "dft", "energy_above_hull_meV_per_atom": 23, "band_gap_eV": 4.08, "magnetic_order": "none"}, "notes_on_the_results": {"notes": ["Spin–orbit coupling doesn't change the gap in r²SCAN on this structure, and so is taken not to change HSE06's."], "on_the_method": {"known_error": "In our tests on ten ionic halides to which it gave 4 to 6 eV, HSE06 was 1.1 to 2.6 eV narrower than the measured band gap."}}, "run_times": {"this_property": ["HSE06 single point with band energies (12 atoms, 18 k-points, bands at 8 k-points): 15 s on 16 vCPUs (Intel Xeon).", "r²SCAN single point, 2 runs (12 atoms): 10 s (30 k-points) and 24 s (120 k-points) on 4 vCPUs (Intel Xeon).", "r²SCAN single point with band energies (12 atoms, 30 k-points, bands at 85 k-points): 16 s on 16 vCPUs (Intel Xeon).", "r²SCAN single point with band energies (12 atoms, 30 k-points, bands at 20 k-points): 10 s on 4 vCPUs (Intel Xeon).", "r²SCAN+SOC single point with band energies (12 atoms, 30 k-points, with a search for the band edges over many further k-points): 16 s on 16 vCPUs (Intel Xeon).", "Together these used 15 vCPU-minutes.", "Of these, the runs added for a study of the band edges with spin–orbit coupling (methods run: r²SCAN, r²SCAN+SOC) used 11 vCPU-minutes.", "A calculation may also rest on runs that weren't added for it."]}}